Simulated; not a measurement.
{"formula": "VSbO2F6", "space_group": "P-1", "property": "electric field gradients and quadrupole couplings", "method": {"name": "r²SCAN+rVV10", "program": "dft", "known_error": "In our tests on 74 crystals, 83 quadrupole couplings of various elements lay typically 10% from the measured ones, and within 25% four times in five, though small ones can be far off."}, "notes": ["The gradients are for atoms at rest. Vzz is the tensor's principal value of largest size. A coupling is the size of eQVzz/h, for the isotope's tabulated quadrupole moment Q (Stone, IAEA, INDC(NDS)-0833, 2021). A site's number counts its element's sites in the structure's order.", "Spin–orbit coupling is left out, which can move the gradients at and beside Sb. In our tests it moved some heavy elements' by next to nothing, and Bi's in Bi₂Se₃ by over half.", "The remaining notes are on the crystal's structure and ground state.", "In our tests on thirteen oxides of pentavalent V, the gap in r²SCAN was from 13% narrower than the measured one to 30% wider, and more often wider."], "caution": "The crystal's structure or ground state is in some doubt; see the notes after the results.", "values": {"sites": {"V": {"Vzz_1e21_V_per_m2": -7.06, "asymmetry": 0.4, "isotope": "51V", "quadrupole_coupling_size_MHz": 8.88, "highest_NQR_line_MHz": 1.87}, "Sb": {"Vzz_1e21_V_per_m2": 8.16, "asymmetry": 0.41, "Vzz_axis": "along its bonds to F and O", "isotope": "121Sb", "quadrupole_coupling_size_MHz": 107, "highest_NQR_line_MHz": 31.2}, "O1": {"Vzz_1e21_V_per_m2": 7.44, "asymmetry": 0.28, "isotope": "17O", "quadrupole_coupling_size_MHz": 4.61, "highest_NQR_line_MHz": 1.36}, "O2": {"Vzz_1e21_V_per_m2": 6.9, "asymmetry": 0.08, "isotope": "17O", "quadrupole_coupling_size_MHz": 4.27, "highest_NQR_line_MHz": 1.28}, "F1": {"Vzz_1e21_V_per_m2": 8.49, "asymmetry": 0.06}, "F2": {"Vzz_1e21_V_per_m2": 16.5, "asymmetry": 0.13}, "F3": {"Vzz_1e21_V_per_m2": 16.3, "asymmetry": 0.14}, "F4": {"Vzz_1e21_V_per_m2": 8.85, "asymmetry": 0.12}, "F5": {"Vzz_1e21_V_per_m2": 16.6, "asymmetry": 0.02}, "F6": {"Vzz_1e21_V_per_m2": 17.1, "asymmetry": 0.05}}}, "structure": {"cell": {"a": 5.611, "b": 6.834, "c": 7.135, "alpha": 93.02, "beta": 69.89, "gamma": 90.18}, "sites": [["V", "2i", 0.1715, 0.2067, 0.2226], ["Sb", "2i", 0.3907, 0.7528, 0.2549], ["O", "2i", 0.1451, 0.9641, 0.2601], ["O", "2i", 0.4543, 0.2215, 0.0411], ["F", "2i", 0.0306, 0.7488, 0.9042], ["F", "2i", 0.166, 0.5658, 0.2039], ["F", "2i", 0.2228, 0.7391, 0.5359], ["F", "2i", 0.2333, 0.3024, 0.4296], ["F", "2i", 0.3898, 0.0537, 0.7089], ["F", "2i", 0.3784, 0.4459, 0.7571]], "relaxed_in": "r²SCAN+rVV10", "starting_structure": "a calculated one from the Open Quantum Materials Database"}, "ground_state": {"method": "r²SCAN+rVV10", "program": "dft", "energy_above_hull_meV_per_atom": 0, "magnetic_order": "none"}, "notes_on_the_results": {"notes": ["By Löwdin's projections, Sb's p orbital along the axis of Vzz holds 0.52 electrons, and the two across it 0.50 each on average. These counts move charge from anions to cations, so they compare only between sites with like neighbours, and to about 0.03 electron. In our tests an imbalance of under 0.2 electron followed the gradient poorly.", "The remaining notes are on the crystal's structure and ground state.", "The crystal's relaxation moved far from the starting structure."]}, "run_times": {"this_property": ["r²SCAN+rVV10 single point with electric field gradients (20 atoms, 160 k-points): 16 s on 16 vCPUs (AMD EPYC).", "r²SCAN+rVV10 single point (20 atoms, 160 k-points): 22 s on 16 vCPUs (AMD EPYC).", "Together these used 10 vCPU-minutes."]}}